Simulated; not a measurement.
{"formula": "Mg2Ni3IrSi4", "space_group": "P-4m2", "property": "optical response and colour of a metal", "method": {"name": "r²SCAN", "program": "dft", "known_error": "In our tests on 21 metals, its reflectance near 633 nm missed the measured one by 4 percentage points in the median, but by 19 to 28 in copper, TiN and AuAl₂, and in an earlier test by 38 in VN."}, "notes": ["The spectrum is that of independent particles, without local fields or spin–orbit coupling. The free electrons' damping isn't calculated, but taken as 0.1 eV. The transitions between bands are smeared by 0.1 eV, and their lifetimes, which would smooth peaks and dips, are left out.", "A reflectance is a flat surface's at normal incidence, and the colour is that of its mirror reflection in daylight. They and ε are means over polarisations. The film is free-standing and has that mean ε, and the sunlight is AM1.5G. The sphere is far smaller than the wavelength, and a value for a range is a mean over photon energy. The dip is the lowest clear local minimum from 390 to 750 nm, and its place is only rough.", "The lowest plasmon is taken as the first energy at which ε₁ rises through zero with an ε₂ under 2, or under 5 if that zero is sharp. The strongest peak of energy loss can lie far higher. Over 8 eV ε₁ often grazes zero, so the plasmon can be many eV wide, and another zero could have counted. Its energy hasn't been tested against measurement."], "structure": {"cell": {"a": 3.743, "c": 10.022}, "sites": [["Mg", "2g", 0, 0.5, 0.255], ["Ni", "1a", 0, 0, 0], ["Ni", "2g", 0, 0.5, 0.6359], ["Ir", "1b", 0.5, 0.5, 0], ["Si", "1c", 0.5, 0.5, 0.5], ["Si", "1d", 0, 0, 0.5], ["Si", "2g", 0, 0.5, 0.8589]], "relaxed_in": "r²SCAN", "starting_structure": "a calculated one from the Alexandria database"}, "values": {"unscreened_plasma_energy_of_free_electrons_eV": 4.77, "least_unscreened_plasma_energy_over_polarisations_eV": 3.3, "polarisation_of_plasmon_and_onset": "across c", "lowest_plasmon_eV": 19.05, "interband_onset_eV": null, "reflectance_percent": {"450 nm": 57, "550 nm": 59, "633 nm": 56, "650 nm": 56}, "permittivity_at_633_nm": {"ε1": -3.9, "ε2": 21}, "dip_in_reflectance": {"wavelength_nm": 630, "reflectance_percent": 56}, "interband_ε2": {"0.5 eV": 53, "0.75 eV": 52, "1 eV": 30, "1.25 eV": 26, "1.5 eV": 30, "2 eV": 20, "3 eV": 11, "5 eV": 7.3}, "plasmonic_quality_−ε1/ε2_at_633_nm": 0.19, "colour_CIELAB": {"L*": 81, "a*": -5, "b*": 1, "C*": 5}, "sunlight_absorbed_by_an_opaque_piece_percent": 38, "daylight_through_a_10_nm_film_percent": 21, "width_of_hyperbolic_range_eV": 0.0, "absorption_of_a_small_sphere_in_water_um2_per_um3": {"400 to 700 nm": 16, "700 to 1350 nm": 5.5}, "mean_interband_ε2_from_800_to_2500_nm": 37}, "ground_state": {"method": "r²SCAN", "program": "dft", "energy_above_hull_meV_per_atom": 54, "magnetic_order": "none"}, "notes_on_the_results": {"notes": ["The free electrons' plasma energy is 4.77 eV (5.4 across c and 3.3 along c). The plasmon is given for light polarised across c, where the crystal conducts best. That polarisation's ε₁ first rises through zero at 1.86 eV, but with an ε₂ of 15 that is too damped to count as a plasmon. The lowest zero that is sharp, or has little loss, is the plasmon at 19.05 eV.", "For light polarised across c, the ε₂ of the transitions between bands is already over 1 at 0.3 eV, the lowest energy that is looked at, so no onset is given. A clear window, in which it stays under 1 just above the plasmon, is looked for only where the plasmon lies under 5 eV.", "At 633 nm, by axis, ε is 2.1 + 16i across c and −16 + 30i along c. Depending on the polarisation, it reflects 48% across c and 71% along c, a contrast of 22 points by the unrounded values.", "The absorption of a small sphere of it in water has no strong, clear peak between 0.5 and 5 eV, but rises to 62 μm² per μm³ by 5 eV. The sphere's plasmon needs ε₁ near −3.5 and a small ε₂.", "From 5.06 eV to 5.57 eV, ε₁ is negative for one polarisation and positive for another, and that is the widest of several such stretches. But to count as hyperbolic it has to be larger in size than ε₂ in both, and no such range is 0.05 eV wide. Within that stretch it comes nearest at 5.20 eV, where ε is 0.25 + 7.3i across c and −1.0 + 7.4i along c."]}, "run_times": {"this_property": ["r²SCAN single point with independent-particle optics (10 atoms, 384 k-points, 192-point k-mesh for the optics, 120 bands, k·p interpolation between the k-points): 76 s on 4 vCPUs (AMD EPYC)."]}}